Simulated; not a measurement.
{"formula": "LaPtAg2", "space_group": "Cmcm", "property": "plasma frequency and Fermi velocity", "method": {"name": "r²SCAN", "program": "The DFT code and BoltzTraP2 26.3.1", "known_error": "In our tests on 28 metals, its plasma frequencies missed the measured ones by 13% in the median and were mostly too high, most of all in the magnets Fe and FeSn, at 1.7 and 2.6 times the measured."}, "notes": ["BoltzTraP2 interpolated the bands from 571 irreducible k-points. The sums over the Fermi surface are at 300 K, without spin–orbit coupling. The plasma frequency is Drude's, unscreened. All electrons are taken to have one mean free path λ, which isn't calculated. Correlations that make electrons heavier are left out."], "values": {"plasma_frequency_eV": 3.78, "rms_fermi_velocity_1e5_m_per_s": 5.63, "resistivity_times_mean_free_path_1e-16_ohm_m2": 20.7, "lowest_plasma_frequency_eV": 2.27, "highest_plasma_frequency_eV": 4.71, "resistivity_times_mean_free_path_along_best_axis_1e-16_ohm_m2": 14.6, "resistivity_times_mean_free_path_along_worst_axis_1e-16_ohm_m2": 47.9}, "structure": {"cell": {"a": 4.465, "b": 9.999, "c": 7.792}, "sites": [["La", "4c", 0, 0.0768, 0.25], ["Pt", "4c", 0, 0.786, 0.25], ["Ag", "8f", 0, 0.3656, 0.0557]], "relaxed_in": "r²SCAN", "starting_structure": "a calculated one from the Alexandria database"}, "ground_state": {"method": "r²SCAN", "program": "dft", "energy_above_hull_meV_per_atom": 77, "magnetic_order": "none"}, "notes_on_the_results": {"notes": ["The plasma frequency is 4.71 eV along c, 3.95 along a and 2.27 along b, with a root mean square of 3.78. On their own k-mesh, these sums have 0.38 states per eV and atom at the Fermi level.", "The resistivity times λ is 14.6 × 10⁻¹⁶ Ω m² along c, 18.0 along a and 47.9 along b, with a harmonic mean of 20.7."]}, "run_times": {"this_property": ["r²SCAN single point with band energies (8 atoms, 240 k-points, bands at 90 k-points): 22 s on 4 vCPUs (Intel Xeon).", "r²SCAN single point with band energies, 4 runs (8 atoms, 240 k-points): from 10 s (bands at 228 k-points) to 18 s (bands at 320 k-points) on 16 vCPUs (AMD EPYC), summing to 61 s.", "BoltzTraP2, band interpolation and Boltzmann transport, 3 runs (8 atoms, 6 bands): from 4 s (228 irreducible k-points) to 5 s (571 irreducible k-points) on 4 vCPUs (AMD EPYC), summing to 14 s.", "Together these used 19 vCPU-minutes."]}}